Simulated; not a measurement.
{"formula": "Th5Ge4As", "space_group": "I4/m", "property": "electric field gradients and quadrupole couplings", "method": {"name": "r²SCAN", "program": "dft", "known_error": "In our tests on 74 crystals, 83 quadrupole couplings of various elements lay typically 10% from the measured ones, and within 25% four times in five, though small ones can be far off."}, "notes": ["The gradients are for atoms at rest. Vzz is the tensor's principal value of largest size. A coupling is the size of eQVzz/h, for the isotope's tabulated quadrupole moment Q (Stone, IAEA, INDC(NDS)-0833, 2021). A site's number counts its element's sites in the structure's order.", "Spin–orbit coupling is left out, which can move the gradients at and beside Th. In our tests it moved some heavy elements' by next to nothing, and Bi's in Bi₂Se₃ by over half.", "We haven't compared a gradient at Th1 and Th2 with measurement, so the known error doesn't cover it."], "caution": "Some of these results are doubtful; see the notes after them.", "structure": {"cell": {"a": 9.62, "c": 6.079}, "sites": [["Th", "2a", 0, 0, 0], ["Th", "8h", 0.1987, 0.3998, 0], ["Ge", "8h", 0.1004, 0.7012, 0], ["As", "2b", 0, 0, 0.5]], "relaxed_in": "r²SCAN", "starting_structure": "a calculated one from the Alexandria database"}, "values": {"sites": {"Th1": {"Vzz_1e21_V_per_m2": 8.23, "asymmetry": 0.0, "isotope": "229Th", "quadrupole_coupling_size_MHz": 619, "highest_NQR_line_MHz": 186}, "Th2": {"Vzz_1e21_V_per_m2": 4.15, "asymmetry": 0.0, "isotope": "229Th", "quadrupole_coupling_size_MHz": 312, "highest_NQR_line_MHz": 93.6}, "Ge": {"Vzz_1e21_V_per_m2": -0.76, "asymmetry": 0.1, "isotope": "73Ge", "quadrupole_coupling_size_MHz": 3.59, "highest_NQR_line_MHz": 0.598}, "As": {"Vzz_1e21_V_per_m2": -1.03, "asymmetry": 0.0, "Vzz_axis": "along c (towards a neighbouring Th)", "isotope": "75As", "quadrupole_coupling_size_MHz": 7.77, "highest_NQR_line_MHz": 3.89}}}, "ground_state": {"method": "r²SCAN", "program": "dft", "energy_above_hull_meV_per_atom": 0, "magnetic_order": "none"}, "notes_on_the_results": {"notes": ["By Löwdin's projections, As's p orbital along the axis of Vzz holds 1.29 electrons, and the two across it 1.28 each on average. These counts move charge from anions to cations, so they compare only between sites with like neighbours, and to about 0.03 electron. In our tests an imbalance of under 0.2 electron followed the gradient poorly.", "At Th1, Th2 and Ge, a coarser mesh of k-points may change the gradient by up to a quarter, or by 0.04 × 10²¹ V/m² where it is small."]}, "run_times": {"this_property": ["r²SCAN single point with electric field gradients, 2 runs (10 atoms): 15 s (768 k-points) and 41 s (1,440 k-points) on 16 vCPUs (Intel Xeon).", "r²SCAN single point (10 atoms, 320 k-points): 61 s on 4 vCPUs (Intel Xeon).", "Together these used 19 vCPU-minutes."]}}